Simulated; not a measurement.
{"formula": "ZrWMn", "space_group": "Imma", "property": "electric field gradients and quadrupole couplings", "method": {"name": "r²SCAN", "program": "dft", "known_error": "In our tests on 74 crystals, none a known magnet or with a U, 83 quadrupole couplings lay typically 10% from the measured ones, but small ones can be far off, and in four salts with nearly degenerate d orbitals Fe's Mössbauer splittings were mostly 1.6 to 3 times too large."}, "notes": ["The gradients are for atoms at rest. Vzz is the tensor's principal value of largest size. A coupling is the size of eQVzz/h, for the isotope's tabulated quadrupole moment Q (Stone, IAEA, INDC(NDS)-0833, 2021).", "Spin–orbit coupling is left out, which can move the gradients at and beside W. In our tests it moved some heavy elements' by next to nothing, and Bi's in Bi₂Se₃ by over half.", "We haven't compared a gradient at W with measurement, so the known error doesn't cover it.", "The gradients are those of the magnetic state, whose order, uneven filling of the orbitals or slight distortion can give a site a gradient or an asymmetry that the structure's symmetry forbids. Where it makes a site's atoms differ, the largest is given. An NQR line leaves out the hyperfine field of that order, which would split it.", "The remaining notes are on the crystal's structure and ground state.", "r²SCAN can give a metal moments that are too large, or that the real one lacks, and can choose the wrong order."], "caution": "Some of these results are doubtful; see the notes after them.", "structure": {"cell": {"a": 5.188, "b": 5.291, "c": 7.388}, "sites": [["Zr", "4e", 0, 0.25, 0.6258], ["W", "4c", 0.25, 0.25, 0.25], ["Mn", "4a", 0, 0, 0]], "relaxed_in": "r²SCAN", "starting_structure": "a calculated one, made by putting other elements into a structure from the Materials Project or the Crystallography Open Database and relaxing it with the learned potential PET-OMat"}, "values": {"sites": {"Zr": {"Vzz_1e21_V_per_m2": -2.19, "asymmetry": 0.81, "isotope": "91Zr", "quadrupole_coupling_size_MHz": 9.32, "highest_NQR_line_MHz": 2.54}, "W": {"Vzz_1e21_V_per_m2": 9.9, "asymmetry": 0.41}, "Mn": {"Vzz_1e21_V_per_m2": -2.34, "asymmetry": 0.58, "Vzz_axis": "at 34° to its shortest bond (to W)", "isotope": "55Mn", "quadrupole_coupling_size_MHz": 18.7, "highest_NQR_line_MHz": 5.3}}}, "ground_state": {"method": "r²SCAN", "program": "dft", "energy_above_hull_meV_per_atom": 72, "magnetic_order": "antiferromagnetic"}, "notes_on_the_results": {"notes": ["By Löwdin's projections, Mn's d orbitals hold 5.76 electrons, and dxy + dx²−y² − (dxz + dyz)/2 − dz² is −0.03, with z along the axis of Vzz. These counts move charge from anions to cations, so they compare only between sites with like neighbours, and to about 0.03 electron. A positive imbalance makes Vzz more positive, but uneven p orbitals, which aren't counted, often outweigh it.", "At Zr and W, a coarser mesh of k-points may change the gradient by up to a quarter, or by 0.04 × 10²¹ V/m² where it is small.", "Where the asymmetry is near 1, Vzz's sign and axis say little."]}, "run_times": {"this_property": ["r²SCAN single point with electric field gradients, 2 runs (12 atoms, spin-polarised): 17 s (420 k-points) and 44 s (864 k-points) on 16 vCPUs (AMD EPYC).", "r²SCAN single point (12 atoms, 420 k-points, spin-polarised): 28 s on 16 vCPUs (AMD EPYC).", "Together these used 24 vCPU-minutes."]}}